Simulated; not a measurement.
{"formula": "NdB4", "space_group": "P4/mbm", "property": "relaxed structure and ground state", "method": {"name": "r²SCAN0", "program": "our DFT code", "in_general": "The crystal is relaxed with density functional theory in our DFT code, a plane-wave PAW code, using r²SCAN0, a hybrid of r²SCAN with a quarter of exact exchange, with spin. DFT starts from a learned potential's guess (PET-MAD or PET-OMat) where that lies near the starting structure, and from the starting structure too where the guess goes far. A few collinear magnetic orders are tried wherever a moment survives, and the relaxation keeps the starting symmetry unless such an order lowers it. All this is at 0 K, for perfectly ordered crystals, without zero-point energy, spin–orbit coupling, a Hubbard U or long-range dispersion forces. Here r²SCAN relaxes each crystal first and searches its magnetic orders. r²SCAN0 then relaxes it again on a coarser k-mesh, and its energy is corrected to the usual mesh by the change that r²SCAN shows between the two. In HSE06, where we tested it, that leaves an error of about 2 meV per atom in an insulator, and up to 20 in a metal. Where both functionals give a crystal no moments and a gap of over 0.15 eV, and r²SCAN shows that the coarser mesh displaces its structure, that is corrected in the same way.", "caveats": ["Holding 4f in the core can leave false steps in formation energy against La and Lu, which keep it in the valence. We haven't measured them in r²SCAN0. A frozen 4f shell overstates the lanthanides' contraction. In our r²SCAN tests against measured cells, insulators' volumes were typically 2% too large with Pr or Nd and 1 to 2% too small with Dy to Tm, against 0.5% too large with Y, La or Lu.", "Our PAW files hold the 4f electrons of Nd in the core, as those of a trivalent ion, so its 4f moments and levels are left out unless a method treats that shell by name."]}, "notes": ["Nd is calculated as trivalent, with its 4f electrons held in the core, so their moment and levels are left out. Its PAW file is pslibrary's, regenerated by Quantum ESPRESSO 7.5's atomic code with an added f projector that was set by agreement with VASP.", "Holding 4f in the core can leave false steps in formation energy against La and Lu, which keep it in the valence. We haven't measured them in r²SCAN0. A frozen 4f shell overstates the lanthanides' contraction. In our r²SCAN tests against measured cells, insulators' volumes were typically 2% too large with Pr or Nd and 1 to 2% too small with Dy to Tm, against 0.5% too large with Y, La or Lu.", "r²SCAN0 began from r²SCAN's result, and ran on a coarser k-mesh. Its energy is corrected to the usual mesh by the change that r²SCAN shows between the two, which in a metal leaves it uncertain by 5 to 20 meV per atom."], "values": {"volume_Å3_per_atom": 10.71, "density_g_per_cm3": 5.82, "formation_energy_eV_per_atom": -0.666, "band_gap_eV": 0.0, "magnetic_order_without_4f_moments": "none"}, "structure": {"cell": {"a": 7.219, "c": 4.109}, "sites": [["Nd", "4g", 0.1818, 0.6818, 0], ["B", "4e", 0, 0, 0.2062], ["B", "4h", 0.4117, 0.9117, 0.5], ["B", "8j", 0.0391, 0.1732, 0.5]], "relaxed_in": "r²SCAN0", "starting_structure": "a measured one from the Crystallography Open Database", "before_relaxation": {"space_group": "P4/mbm", "cell": {"a": 7.178, "c": 4.1}, "sites": [["Nd", "4g", 0.1831, 0.6831, 0], ["B", "4e", 0, 0, 0.2053], ["B", "4h", 0.4114, 0.9114, 0.5], ["B", "8j", 0.0392, 0.1749, 0.5]]}}, "measured": ["Measured at an unlisted temperature: a = 7.178 Å and c = 4.100 Å (Journal of Alloys and Compounds 316, 4, 2001; COD 1511491). The relaxed volume is 1.4% larger. In the measured cell, the relaxed fractional coordinates put every atom within 0.02 Å of its measured place."], "notes_on_the_results": {"notes": ["Relaxed NdB₄: space group P4/mbm, 20 atoms in the primitive cell, 10.71 Å³ per atom, 5.82 g/cm³", "Neighbours: Nd has 18 B at 2.78 to 3.12 Å and 5 Nd (1 at 3.71 and 4 at 3.74 Å). B1 has 5 B (1 at 1.69 and 4 at 1.76 Å) and 4 Nd at 2.78 Å. B2 has 3 B (2 at 1.76 and 1 at 1.80 Å) and 6 Nd (4 at 2.91 and 2 at 3.12 Å). B3 has 5 B (3 at 1.76 and 2 at 1.81 Å) and 4 Nd (2 at 2.80 and 2 at 2.88 Å).", "Formation energy: −0.666 eV per atom, from double hcp Nd (space group P6_3/mmc) and α-rhombohedral B (space group R-3m).", "Magnetism: no moments. Nd's 4f moment is left out, since its 4f electrons are held in the core.", "r²SCAN had relaxed the crystal to 10.80 Å³ per atom.", "Band gap (r²SCAN0): none, so it is a metal."]}, "run_times": {"this_calculation": ["The learned potential PET-OMat, first guess at the structure, which DFT may not use (20 atoms): 8 s on 4 vCPUs (AMD EPYC).", "Our DFT code, r²SCAN single point, 4 runs (20 atoms): from 4 s (54 k-points) to 12 s (160 k-points, spin-polarised, light settings) on 4 vCPUs (AMD EPYC), summing to 36 s.", "Our DFT code, r²SCAN single point, 2 runs (20 atoms, 400 k-points): 6 to 9 s each on 16 vCPUs (AMD EPYC).", "Our DFT code, r²SCAN relaxation (20 atoms, 180 k-points, 6 steps): 8 s on 16 vCPUs (AMD EPYC).", "Our DFT code, r²SCAN0 relaxation (20 atoms, 54 k-points, 6 steps): 5.2 min on 16 vCPUs (Intel Xeon).", "Together these used 93 vCPU-minutes."]}}